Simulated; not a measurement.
{"formula": "SnTe", "space_group": "Fm-3m", "property": "relaxed structure and ground state", "method": {"name": "r²SCAN+D3", "program": "dft", "in_general": "The crystal is relaxed with density functional theory in a plane-wave PAW code, using r²SCAN+D3, with spin. That is r²SCAN, a meta-GGA functional, with the D3(BJ) correction for dispersion forces. DFT starts from a learned potential's guess (PET-MAD or PET-OMat) where that lies near the starting structure, and from the starting structure too where the guess goes far. A few collinear magnetic orders are tried wherever a moment survives, and the relaxation keeps the starting symmetry unless such an order lowers it. All this is at 0 K, for perfectly ordered crystals, without zero-point energy, spin–orbit coupling or a Hubbard U. D3 adds an attraction between pairs of atoms, whose strength goes by their elements and their numbers of neighbours. It is used with Becke–Johnson damping and without its three-body term. D4 has one, but its pair terms differ too, since they depend on charges and have other fitted numbers. In the binding between layers, chains or molecules, that difference outweighed the triples in about half of 38 crystals that we compared. For some elements the pairs' strength can change abruptly with the number of neighbours, which put steps of up to 75 meV per atom in the energies of their measured crystals as we scaled the cells. Such steps turned up with Cr, Mn, Fe, Co, Ni, Ge, Mo, Tc, Ru, Pd, In, Sn, W, Re, Tl and Pb, though seldom with some of them.", "caveats": ["Spin–orbit coupling, which is left out, may narrow or close this gap. In our tests on 257 tellurides, pooled over methods from PBE and r²SCAN to hybrids and G₀W₀, it took 0.2 eV off the gap in the median, and up to 0.6."]}, "notes": ["The dispersion term of r²SCAN+D3 can change abruptly with an atom's number of neighbours. As we scaled measured crystals' cells, this put steps of up to 6 meV per atom in the energies of some with Sn. We didn't check this crystal or its elements' references for such a step. One could make its cell and energy wrong."], "values": {"volume_Å3_per_atom": 31.66, "density_g_per_cm3": 6.46, "formation_energy_eV_per_atom": -0.277, "band_gap_eV": 0.07, "least_direct_gap_eV": 0.07, "magnetic_order": "none"}, "structure": {"cell": {"a": 6.327}, "sites": [["Sn", "4a", 0, 0, 0], ["Te", "4b", 0.5, 0.5, 0.5]], "relaxed_in": "r²SCAN+D3", "starting_structure": "a measured one from the Crystallography Open Database", "before_relaxation": {"space_group": "Fm-3m", "cell": {"a": 6.32}, "sites": [["Sn", "4a", 0, 0, 0], ["Te", "4b", 0.5, 0.5, 0.5]]}}, "measured": ["Measured at an unlisted temperature: a = 6.320 Å (Russian Journal of Inorganic Chemistry 31, 729, 1986; COD 4031692). The relaxed volume is 0.3% larger."], "notes_on_the_results": {"notes": ["Relaxed SnTe: space group Fm-3m, 2 atoms in the primitive cell, 31.66 Å³ per atom, 6.46 g/cm³", "Neighbours: Sn has 6 Te at 3.16 Å [SnTe₆ octahedron]. Te has 6 Sn at 3.16 Å.", "Formation energy: −0.277 eV per atom, from grey Sn (space group Fd-3m) and trigonal Te (space group P3_121).", "Magnetism: no moments survive from a start with parallel spins.", "Band gap (r²SCAN+D3): 0.07 eV, direct, at L. Spin–orbit coupling, which is left out, may narrow or close this gap. In our tests on 257 tellurides, pooled over methods from PBE and r²SCAN to hybrids and G₀W₀, it took 0.2 eV off the gap in the median, and up to 0.6."]}, "run_times": {"this_calculation": ["r²SCAN+D3 single point, 2 runs (2 atoms): 3 s (5×5×5 k-mesh, spin-polarised) and 8 s (9×9×9 k-mesh) on 4 vCPUs (Intel Xeon).", "r²SCAN+D3 relaxation (2 atoms, 7×7×7 k-mesh, 4 steps): 4 s on 4 vCPUs (Intel Xeon).", "r²SCAN+D3 single point with band energies, 4 runs (2 atoms, 7×7×7 k-mesh): from 1 s (bands at 3 k-points) to 6 s (bands at 15 k-points) on 4 vCPUs (Intel Xeon), summing to 13 s.", "s-dftd3, D3 dispersion energies at several volumes (2 atoms): 1 s on 4 vCPUs (AMD EPYC).", "Together these used 1.9 vCPU-minutes."]}}